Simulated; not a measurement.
{"series": "F between the atoms in Al2O3, at each charge, as a scatterer of heat", "what_changes": "the charge", "about": "These values are gathered from the members' own records, and the series may have further members that aren't given here. A pair of members is compared in the methods that have both. The methods disagree on it if two put it in opposite orders, each by more than any stated margin, and it's otherwise too close to tell if one is within that margin. Signs are counted likewise. A percentage is null where the mean size is within the margin. Agreement between methods doesn't show that they're right.", "quantities": [{"quantity": "the thermal resistivity that 1e20 defects per cm³ add at 300 K, in m K/kW", "methods_and_checks": ["Each value is from VASP's force constants in that method, our T-matrix for one defect, and phono3py's Boltzmann equation, with our own sum over the three lowest branches. HSE06 and PBEsol take part of their force constants from r²SCAN, so the three aren't independent. Scattering by free carriers is left out, and for dopants that give them the measured added resistivity is typically four times r²SCAN's. For other impurities r²SCAN's is typically off by a factor of 1.6, either way. Both missed our pass mark of 1.5. Defects nearly always lower the conductivity, so the tally of signs says little here."], "members": [{"member": "a charge of +1", "r²SCAN": 8.43, "HSE06": 8.68, "PBEsol": 8.54}, {"member": "a charge of −1", "r²SCAN": 5.1, "HSE06": 5.18, "PBEsol": 5.28}], "agreement": {"all methods": {"on_each_member's_sign": {"agree": 2, "disagree": 0}, "on_each_pair's_order": {"agree": 1, "disagree": 0}}, "HSE06 against r²SCAN": {"on_each_member's_sign": {"agree": 2, "disagree": 0}, "on_each_pair's_order": {"agree": 1, "disagree": 0}, "mean_difference": 0.165, "mean_absolute_difference_as_percent_of_the_mean_size": 2.4, "mean_absolute_difference_in_changes_between_members_as_percent_of_their_mean_size": 5.1}, "PBEsol against r²SCAN": {"on_each_member's_sign": {"agree": 2, "disagree": 0}, "on_each_pair's_order": {"agree": 1, "disagree": 0}, "mean_difference": 0.145, "mean_absolute_difference_as_percent_of_the_mean_size": 2.1, "mean_absolute_difference_in_changes_between_members_as_percent_of_their_mean_size": 2.1}}}, {"quantity": "the fall in the conductivity, as a mean over directions, at 300 K with 1e20 defects per cm³, in per cent", "methods_and_checks": ["Each value is from VASP's force constants in that method, our T-matrix for one defect, and phono3py's Boltzmann equation, with our own sum over the three lowest branches. HSE06 and PBEsol take part of their force constants from r²SCAN, so the three aren't independent. Scattering by free carriers is left out, and for dopants that give them the measured added resistivity is typically four times r²SCAN's. For other impurities r²SCAN's is typically off by a factor of 1.6, either way. Both missed our pass mark of 1.5. Defects nearly always lower the conductivity, so the tally of signs says little here."], "members": [{"member": "a charge of +1", "r²SCAN": 24.7, "HSE06": 24.1, "PBEsol": 23.5}, {"member": "a charge of −1", "r²SCAN": 16.5, "HSE06": 16.0, "PBEsol": 15.9}], "agreement": {"margin": 1.0, "all methods": {"on_each_member's_sign": {"agree": 2, "disagree": 0}, "on_each_pair's_order": {"agree": 1, "disagree": 0}}, "HSE06 against r²SCAN": {"on_each_member's_sign": {"agree": 2, "disagree": 0}, "on_each_pair's_order": {"agree": 1, "disagree": 0}, "mean_difference": -0.55, "mean_absolute_difference_as_percent_of_the_mean_size": 2.7, "mean_absolute_difference_in_changes_between_members_as_percent_of_their_mean_size": 1.2}, "PBEsol against r²SCAN": {"on_each_member's_sign": {"agree": 2, "disagree": 0}, "on_each_pair's_order": {"agree": 1, "disagree": 0}, "mean_difference": -0.9, "mean_absolute_difference_as_percent_of_the_mean_size": 4.4, "mean_absolute_difference_in_changes_between_members_as_percent_of_their_mean_size": 7.3}}}]}